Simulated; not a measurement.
{"formula": "Rb2SiCl5F", "space_group": "I4mm", "property": "refractive index and optical absorption", "method": {"name": "r²SCAN+rVV10 by independent particles, moved to HSE06's gap, without excitons, local fields, phonons or spin–orbit coupling", "program": "dft", "known_error": "In our tests on 54 crystals with direct gaps over 1.2 eV, it missed the refractive index measured below the gap by 3% on average, while Abbe numbers were about a quarter too high, and absorption near the edge was often only half the measured."}, "notes": ["The onsets rest on HSE06's gap, which is too narrow in such halides, and leave out excitons, which lower a real edge and so take back part of that error. In our tests on five, that gap lay from 1.5 eV under the measured edge of absorption to 0.3 above it.", "The remaining notes are on the crystal's structure and ground state.", "The gap of a halide in r²SCAN+rVV10 is typically 25 to 35% too narrow, by our tests."], "values": {"refractive_index_at_long_wavelengths": 1.66, "electronic_permittivity": 2.77, "refractive_index_at_589_nm": 1.68, "refractive_index_at_589_nm_by_polarisation": {"across c": 1.69, "along c": 1.66}, "birefringence_at_long_wavelengths": 0.026, "birefringence_at_589_nm": 0.027, "abbe_number": 53, "onset_of_direct_absorption_at_1_per_μm_eV": 5.69, "onset_above_band_gap_eV": 0.69, "onset_of_direct_absorption_at_10_per_μm_eV": 7.13, "direct_absorption_at_589_nm_per_μm": 0, "efficiency_of_an_ideal_solar_cell_0.5_μm_thick_by_direct_absorption_percent": 0.0}, "structure": {"cell": {"a": 6.874, "c": 9.479}, "sites": [["Rb", "4b", 0, 0.5, 0], ["Si", "2a", 0, 0, 0.2476], ["Cl", "2a", 0, 0, 0.4815], ["Cl", "8c", 0.2304, 0.2304, 0.2486], ["F", "2a", 0, 0, 0.0736]], "relaxed_in": "r²SCAN+rVV10", "starting_structure": "a calculated one from the Alexandria database"}, "ground_state": {"method": "r²SCAN+rVV10", "program": "dft", "energy_above_hull_meV_per_atom": 12, "magnetic_order": "none"}, "notes_on_the_results": {"notes": ["Every transition is moved up by 0.90 eV, which makes the least direct gap 5.00 eV, as in HSE06. That is also its band gap.", "The transition across r²SCAN+rVV10's least direct gap, at Γ, is forbidden or nearly so: its Kane energy 2|p|²/m is under 0.01 eV. The first transition at that point whose mean Kane energy is 1 eV or more lies 0.71 eV higher.", "Direct absorption that is under 1 per μm, but can still matter in a thick piece, begins at the least direct gap of 5.00 eV.", "The polarisations' onsets lie close together: their spread, from where one reaches 1 per μm to where all do, is 0.05 eV.", "Up to 12 eV, the mean ε₂, smoothed by 0.1 eV, has peaks of 0.50 at 6.4 eV and 5.8 at 10.7 eV."]}, "run_times": {"this_property": ["HSE06 single point with band energies (9 atoms, 3×3×3 k-mesh, bands at 4 k-points): 8 s on 16 vCPUs (AMD EPYC).", "r²SCAN+rVV10 single point with independent-particle optics (9 atoms, 75 k-points, 74 bands, k·p interpolation between the k-points): 47 s on 4 vCPUs (Intel Xeon).", "r²SCAN+rVV10 single point with independent-particle optics (9 atoms, 75 k-points, 1 k-point for the optics, 21 empty bands): 31 s on 4 vCPUs (Intel Xeon).", "Together these used 7.3 vCPU-minutes."]}}